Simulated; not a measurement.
{"formula": "K2Mo2O7", "space_group": "C2/m", "property": "spin–orbit splittings at the band edges", "method": {"name": "r²SCAN with spin–orbit coupling", "program": "dft", "known_error": "In our tests on 11 semiconductors with no atom heavier than tellurium, r²SCAN's split-off energies were typically 5% under the measured ones (in Carrier and Wei, arXiv:cond-mat/0403409), while its gaps are usually too narrow, and its spin splittings have had only one test against measurement (Sakano et al., arXiv:1205.3005)."}, "notes": ["The bands, and so the gap, were made self-consistent with spin–orbit coupling, with no atom moved.", "The crystal has an inversion, which with time reversal keeps every level twofold, so no band's spins are split.", "Coordinates of k are in the reciprocal axes of the conventional cell.", "The remaining notes are on the crystal's structure and ground state.", "In a wide-gap oxide of Ti, V, Nb, Ta, Mo or W, the gap in r²SCAN is typically 0 to 15% below the measured edge of absorption, by our tests."], "caution": "The crystal's structure or ground state is in some doubt; see the notes after the results.", "values": {"r²SCAN_gap_without_the_coupling_eV": 4.42, "r²SCAN_gap_with_the_coupling_eV": 4.4, "valence_top_at": "near k = (0.08, 0, −0.5)", "conduction_bottom_at": "near k = (0.47, 0.02, −0.01)", "valence_spin_splitting_meV": 0, "valence_spin_splitting_coefficient_α_eV_Å": 0, "conduction_spin_splitting_meV": 0, "conduction_spin_splitting_coefficient_α_eV_Å": 0}, "structure": {"cell": {"a": 7.951, "b": 10.371, "c": 5.496, "beta": 101.41}, "sites": [["K", "4g", 0, 0.3056, 0], ["Mo", "4i", 0.2187, 0, 0.4158], ["O", "2c", 0, 0, 0.5], ["O", "4i", 0.374, 0, 0.6866], ["O", "8j", 0.2382, 0.137, 0.2416]], "relaxed_in": "r²SCAN", "starting_structure": "a calculated one from the Alexandria database"}, "ground_state": {"method": "r²SCAN", "program": "dft", "energy_above_hull_meV_per_atom": 32, "magnetic_order": "none"}, "notes_on_the_results": {"notes": ["Without the coupling, neither edge is a threefold level that lies clear of the other bands, so no split-off energy is given.", "The remaining notes are on the crystal's structure and ground state.", "The crystal lies 32 meV per atom above another structure of this formula, a measured one (COD 1530332) in space group P-1."]}, "run_times": {"this_property": ["r²SCAN+SOC single point with band energies (11 atoms, 48 k-points, with a search for the band edges over many further k-points): 10 s on 16 vCPUs (Intel Xeon)."]}}